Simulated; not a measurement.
{"formula": "C32H16CuF12N8Sb2", "space_group": "P-1", "property": "orbital make-up of the electronic states", "method": {"name": "r²SCAN+rVV10, with Löwdin's projections of the states", "program": "our DFT code", "known_error": "In our tests on 61 crystals, our DFT code and VASP agreed within 0.05 eV on a centre and 1 point on a share nine times in ten, but another choice of orbitals often changes a share by 10 to 60% of itself, and typically moves a centre by 0.1 eV, or by 0.3 for an early metal's d and 0.7 for a metal's p."}, "notes": ["Our DFT code projects the states on free atoms' orbitals, made orthogonal by Löwdin's method, and our own script averages over energy, so counts and shares are approximate.", "A shell's centre is the mean energy of the middle 80% of its filled states, over all its element's atoms, and its marks are the means around their 10% and 90% points. Its count includes its share of the bonds, so a formally empty shell has one too.", "Energies are from the Fermi level, and states are counted down to −12 eV, or −17 for Sb 5s. A shell may have gaps between its marks, so its centre is a mean and needn't be a level. Weight in a distant band can pull a mark far out, and the centre too.", "Densities of states are of both spins, and are converged to about 5%, except beside narrow peaks and in dips. Those at the Fermi level are averaged over about 0.1 eV, so beside a steep edge they take in its tail.", "The rest of the states lies in shells that aren't named, such as most elements' outer s, or in no orbital, as between the atoms. Most metals' empty p shells aren't projected on, so their neighbours' counts and shares take in part of that weight.", "These states are calculated without spin–orbit coupling, which would split Sb 5p.", "The remaining notes are on the crystal's structure and ground state.", "Without a U, r²SCAN+rVV10 can turn an insulating salt or complex with moments into a metal.", "r²SCAN+rVV10 can give a metal moments that are too large, or that the real one lacks, and can choose the wrong order."], "caution": "Some of these results are doubtful; see the notes after them.", "structure": {"cell": {"a": 7.962, "b": 9.047, "c": 11.083, "alpha": 92.34, "beta": 100.97, "gamma": 96.33}, "sites": [["Cu", "1a", 0, 0, 0], ["Sb", "2i", 0.0072, 0.7197, 0.7011], ["C", "2i", 0.1268, 0.849, 0.2244], ["C", "2i", 0.1611, 0.2217, 0.8562], ["C", "2i", 0.2818, 0.8394, 0.3162], ["C", "2i", 0.3118, 0.7576, 0.419], ["C", "2i", 0.3258, 0.3061, 0.8511], ["C", "2i", 0.3345, 0.9978, 0.169], ["C", "2i", 0.3474, 0.1611, 0.0159], ["C", "2i", 0.3735, 0.4053, 0.7688], ["C", "2i", 0.3371, 0.5664, 0.1055], ["C", "2i", 0.4134, 0.9318, 0.2801], ["C", "2i", 0.3863, 0.1378, 0.5508], ["C", "2i", 0.3866, 0.6687, 0.0233], ["C", "2i", 0.4432, 0.2689, 0.9523], ["C", "2i", 0.4189, 0.0545, 0.6549], ["C", "2i", 0.482, 0.7714, 0.4857], ["C", "2i", 0.4541, 0.5308, 0.2073], ["N", "2i", 0.0228, 0.2265, 0.7704], ["N", "2i", 0.1638, 0.9431, 0.1371], ["N", "2i", 0.1779, 0.1405, 0.9585], ["N", "2i", 0.4223, 0.0957, 0.1125], ["H", "2i", 0.2096, 0.6854, 0.4463], ["H", "2i", 0.2047, 0.5147, 0.0907], ["H", "2i", 0.2818, 0.4325, 0.6899], ["H", "2i", 0.256, 0.1298, 0.4981], ["H", "2i", 0.2961, 0.6975, 0.9445], ["H", "2i", 0.3168, 0.9829, 0.6827], ["H", "2i", 0.4099, 0.4514, 0.2683], ["H", "2i", 0.5114, 0.7107, 0.5678], ["F", "2i", -0.0084, 0.4459, 0.2], ["F", "2i", 0.0124, 0.8941, 0.6122], ["F", "2i", 0.1038, 0.3986, 0.4417], ["F", "2i", 0.1124, 0.8419, 0.8464], ["F", "2i", 0.2123, 0.2468, 0.2666], ["F", "2i", 0.2282, 0.6903, 0.6726]], "relaxed_in": "r²SCAN+rVV10", "starting_structure": "a measured one from the Crystallography Open Database"}, "values": {"filled_shells": {"Cu 3d": {"electrons_per_atom": 9.3, "centre_eV": -2.76, "lower_mark_eV": -5.3, "upper_mark_eV": -1.2}, "Sb 5s": {"electrons_per_atom": 0.6, "centre_eV": -9.86, "lower_mark_eV": -9.9, "upper_mark_eV": -9.8}, "Sb 5p": {"electrons_per_atom": 0.8, "centre_eV": -6.73, "lower_mark_eV": -7.0, "upper_mark_eV": -5.5}, "C 2p": {"electrons_per_atom": 2.6, "centre_eV": -5.42, "lower_mark_eV": -10.1, "upper_mark_eV": -1.6}, "N 2p": {"electrons_per_atom": 3.6, "centre_eV": -4.71, "lower_mark_eV": -9.8, "upper_mark_eV": -1.5}, "H 1s": {"electrons_per_atom": 0.7, "centre_eV": -6.0, "lower_mark_eV": -10.1, "upper_mark_eV": -3.4}, "F 2p": {"electrons_per_atom": 5.6, "centre_eV": -4.65, "lower_mark_eV": -7.0, "upper_mark_eV": -3.6}}, "states_at_the_fermi_level_per_eV_per_atom": 0.11, "mean_states_per_eV_per_atom_in_ranges_from_the_fermi_level": {"−1.5 to 0 eV": 0.12, "−0.3 to 0 eV": 0.048, "0 to 0.3 eV": 0.092, "0 to 1.5 eV": 0.024}, "shares_at_the_fermi_level_percent": {"C 2p": 50, "N 2p": 21, "Cu 3d": 19, "the rest": 10}, "states_at_the_fermi_level_per_eV_per_atom_of_its_element": {"Cu 3d": 1.46, "Sb 5s": 0.0, "Sb 5p": 0.0, "C 2p": 0.12, "N 2p": 0.2, "H 1s": 0.0, "F 2p": 0.001}}, "ground_state": {"method": "r²SCAN+rVV10", "program": "our DFT code", "energy_above_hull_meV_per_atom": 233, "magnetic_order": "ferromagnetic", "kind_of_order_is_decided_in_this_method": false}, "notes_on_the_results": {"notes": ["What a shell has below the lowest energy that is counted, as in the 2s bands of N, O and F, is left out, so its count can be short. That limit may run through a band here, so the marks and centres of C 2p and H 1s may depend on it.", "Within 1.5 eV of the Fermi level the density of states, per eV and atom and averaged over about 0.1 eV, is highest (0.37) at −1.40 eV. It stays above half of that from −2.12 to −0.98 eV, which reaches beyond those 1.5 eV. Unaveraged, it is under 0.002, as in a gap or a very light band, from about +0.28 to +1.42 eV.", "The remaining notes are on the crystal's structure and ground state.", "The crystal's relaxation moved far from the starting structure.", "Its cell's a ends 7% shorter than in the measured structure from which it began. The calculation leaves out thermal and zero-point expansion.", "The magnetic order is undecided, since the lowest states are too close to rank with confidence. The spins lie 8.0 Å or more apart and hardly couple, so they would be paramagnetic at all but the lowest temperatures.", "The ground state's Fermi level lies less than 0.1 eV above a gap of about 0.7 eV, with 1 electron between them for every 71 atoms, and about 0.3 eV below a gap of about 1.1 eV, with 2 holes between them for every 71 atoms."]}, "run_times": {"this_property": ["Our DFT code, r²SCAN+rVV10 single point with density of states (71 atoms, 80 k-points, 432-point k-mesh for the density of states, spin-polarised): 11 min on 16 vCPUs (AMD EPYC)."]}}